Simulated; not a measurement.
{"series": "Ions by the loss of OH from P(OH)X2, in the gas", "what_changes": "the ligand X", "about": "These values are gathered from the members' own records, and the series may have further members that aren't given here. A pair of members is compared in the methods that have both. The methods disagree on it if two put it in opposite orders, each by more than any stated margin, and it's otherwise too close to tell if one is within that margin. Signs are counted likewise. A percentage is null where the mean size is within the margin. Agreement between methods doesn't show that they're right.", "quantities": [{"quantity": "the threshold at 0 K of dissociative attachment, with the electron on what is lost, in eV", "methods_and_checks": ["A threshold is the least energy that an electron has to bring for the parts at rest, with no barrier or resonance calculated, and a negative one means that the step gives out energy. Single points in PySCF, in a triple-zeta basis with diffuse functions (quadruple zeta for CCSD(T)), on ωB97X-D3(BJ) structures, with a shared spin–orbit shift and, unless the value is vertical, zero-point energy. A member may never have been made. Each ion has the lowest form that any start reached. Other isomers weren't searched for, and may lie lower. Thresholds of attachment aren't checked against measurements."], "members": [{"member": "e⁻ + PH2(OH) → PH2 + OH⁻ (X = H)", "ωB97M-V": 2.11, "PBE0-D3(BJ)": 2.07, "r²SCAN-D4": 1.96, "B2GP-PLYP-D3(BJ)": 1.97, "CCSD(T)": 1.97}, {"member": "e⁻ + P(NEtMe)2(OH) → P(NEtMe)2 + OH⁻ (X = NEtMe, ethylmethylamido)", "ωB97M-V": 2.48, "PBE0-D3(BJ)": 2.42, "r²SCAN-D4": 2.33, "B2GP-PLYP-D3(BJ)": 2.35}, {"member": "e⁻ + P(NEt2)2(OH) → P(NEt2)2 + OH⁻ (X = NEt2, diethylamido)", "ωB97M-V": 2.46, "PBE0-D3(BJ)": 2.39, "r²SCAN-D4": 2.31, "B2GP-PLYP-D3(BJ)": 2.32}, {"member": "e⁻ + P(OH)(OiPr)2 → P(OiPr)2 + OH⁻ (X = OiPr, isopropoxo)", "ωB97M-V": 2.78, "PBE0-D3(BJ)": 2.71, "r²SCAN-D4": 2.65, "B2GP-PLYP-D3(BJ)": 2.64}], "agreement": {"margin": 0.05, "all methods": {"on_each_member's_sign": {"agree": 4, "disagree": 0}, "on_each_pair's_order": {"agree": 5, "disagree": 0, "too_close_to_tell": 1}}, "PBE0-D3(BJ) against ωB97M-V": {"on_each_member's_sign": {"agree": 4, "disagree": 0}, "on_each_pair's_order": {"agree": 5, "disagree": 0, "too_close_to_tell": 1}, "mean_difference": -0.06, "mean_absolute_difference_as_percent_of_the_mean_size": 2.4, "mean_absolute_difference_in_changes_between_members_as_percent_of_their_mean_size": 4.9}, "r²SCAN-D4 against ωB97M-V": {"on_each_member's_sign": {"agree": 4, "disagree": 0}, "on_each_pair's_order": {"agree": 5, "disagree": 0, "too_close_to_tell": 1}, "mean_difference": -0.145, "mean_absolute_difference_as_percent_of_the_mean_size": 5.9, "mean_absolute_difference_in_changes_between_members_as_percent_of_their_mean_size": 3.0}, "B2GP-PLYP-D3(BJ) against ωB97M-V": {"on_each_member's_sign": {"agree": 4, "disagree": 0}, "on_each_pair's_order": {"agree": 5, "disagree": 0, "too_close_to_tell": 1}, "mean_difference": -0.137, "mean_absolute_difference_as_percent_of_the_mean_size": 5.6, "mean_absolute_difference_in_changes_between_members_as_percent_of_their_mean_size": 1.5}}}, {"quantity": "the threshold at 0 K of dissociative ionisation, in eV", "methods_and_checks": ["A threshold is the least energy that an electron has to bring for the parts at rest, with no barrier or resonance calculated, and a negative one means that the step gives out energy. Single points in PySCF, in a triple-zeta basis with diffuse functions (quadruple zeta for CCSD(T)), on ωB97X-D3(BJ) structures, with a shared spin–orbit shift and, unless the value is vertical, zero-point energy. A member may never have been made. Each ion has the lowest form that any start reached. Other isomers weren't searched for, and may lie lower. The check that follows covers only the members that are marked as within it. On 16 measured thresholds of dissociative ionisation (of halomethanes, three hydrides and three carbonyls), ωB97M-V is off by a mean of 0.25 eV (2.1%), which passes the limit of 3% that was set beforehand, as do its trends."], "members": [{"member": "e⁻ + PH2(OH) → PH2⁺ + OH + 2 e⁻ (X = H)", "ωB97M-V": 13.5, "PBE0-D3(BJ)": 13.64, "r²SCAN-D4": 13.73, "B2GP-PLYP-D3(BJ)": 13.5, "CCSD(T)": 13.54}, {"member": "e⁻ + P(NEtMe)2(OH) → P(NEtMe)2⁺ + OH + 2 e⁻ (X = NEtMe, ethylmethylamido)", "ωB97M-V": 9.47, "PBE0-D3(BJ)": 9.39, "r²SCAN-D4": 9.32, "B2GP-PLYP-D3(BJ)": 9.33}, {"member": "e⁻ + P(NEt2)2(OH) → P(NEt2)2⁺ + OH + 2 e⁻ (X = NEt2, diethylamido)", "ωB97M-V": 9.38, "PBE0-D3(BJ)": 9.28, "r²SCAN-D4": 9.23, "B2GP-PLYP-D3(BJ)": 9.22}, {"member": "e⁻ + P(OH)(OiPr)2 → P(OiPr)2⁺ + OH + 2 e⁻ (X = OiPr, isopropoxo)", "ωB97M-V": 10.42, "PBE0-D3(BJ)": 10.41, "r²SCAN-D4": 10.34, "B2GP-PLYP-D3(BJ)": 10.33}], "agreement": {"margin": 0.05, "all methods": {"on_each_member's_sign": {"agree": 4, "disagree": 0}, "on_each_pair's_order": {"agree": 6, "disagree": 0}}, "PBE0-D3(BJ) against ωB97M-V": {"on_each_member's_sign": {"agree": 4, "disagree": 0}, "on_each_pair's_order": {"agree": 6, "disagree": 0}, "mean_difference": -0.0125, "mean_absolute_difference_as_percent_of_the_mean_size": 0.8, "mean_absolute_difference_in_changes_between_members_as_percent_of_their_mean_size": 5.9}, "r²SCAN-D4 against ωB97M-V": {"on_each_member's_sign": {"agree": 4, "disagree": 0}, "on_each_pair's_order": {"agree": 6, "disagree": 0}, "mean_difference": -0.0375, "mean_absolute_difference_as_percent_of_the_mean_size": 1.4, "mean_absolute_difference_in_changes_between_members_as_percent_of_their_mean_size": 9.1}, "B2GP-PLYP-D3(BJ) against ωB97M-V": {"on_each_member's_sign": {"agree": 4, "disagree": 0}, "on_each_pair's_order": {"agree": 6, "disagree": 0}, "mean_difference": -0.0975, "mean_absolute_difference_as_percent_of_the_mean_size": 0.9, "mean_absolute_difference_in_changes_between_members_as_percent_of_their_mean_size": 4.0}}}, {"quantity": "the threshold at 0 K of dissociative attachment, with the electron on what remains, in eV", "methods_and_checks": ["A threshold is the least energy that an electron has to bring for the parts at rest, with no barrier or resonance calculated, and a negative one means that the step gives out energy. Single points in PySCF, in a triple-zeta basis with diffuse functions (quadruple zeta for CCSD(T)), on ωB97X-D3(BJ) structures, with a shared spin–orbit shift and, unless the value is vertical, zero-point energy. A member may never have been made. Each ion has the lowest form that any start reached. Other isomers weren't searched for, and may lie lower. Thresholds of attachment aren't checked against measurements."], "members": [{"member": "e⁻ + PH2(OH) → PH2⁻ + OH (X = H)", "ωB97M-V": 2.59, "PBE0-D3(BJ)": 2.5, "r²SCAN-D4": 2.45, "B2GP-PLYP-D3(BJ)": 2.6, "CCSD(T)": 2.53}, {"member": "e⁻ + P(NEtMe)2(OH) → P(NEtMe)2⁻ + OH (X = NEtMe, ethylmethylamido)", "ωB97M-V": 3.6, "PBE0-D3(BJ)": 3.49, "r²SCAN-D4": 3.46, "B2GP-PLYP-D3(BJ)": 3.58}, {"member": "e⁻ + P(NEt2)2(OH) → P(NEt2)2⁻ + OH (X = NEt2, diethylamido)", "ωB97M-V": 3.57, "PBE0-D3(BJ)": 3.48, "r²SCAN-D4": 3.45, "B2GP-PLYP-D3(BJ)": 3.56}, {"member": "e⁻ + P(OH)(OiPr)2 → P(OiPr)2⁻ + OH (X = OiPr, isopropoxo)", "ωB97M-V": 3.86, "PBE0-D3(BJ)": 3.79, "r²SCAN-D4": 3.77, "B2GP-PLYP-D3(BJ)": 3.86}], "agreement": {"margin": 0.05, "all methods": {"on_each_member's_sign": {"agree": 4, "disagree": 0}, "on_each_pair's_order": {"agree": 5, "disagree": 0, "too_close_to_tell": 1}}, "PBE0-D3(BJ) against ωB97M-V": {"on_each_member's_sign": {"agree": 4, "disagree": 0}, "on_each_pair's_order": {"agree": 5, "disagree": 0, "too_close_to_tell": 1}, "mean_difference": -0.09, "mean_absolute_difference_as_percent_of_the_mean_size": 2.6, "mean_absolute_difference_in_changes_between_members_as_percent_of_their_mean_size": 3.1}, "r²SCAN-D4 against ωB97M-V": {"on_each_member's_sign": {"agree": 4, "disagree": 0}, "on_each_pair's_order": {"agree": 5, "disagree": 0, "too_close_to_tell": 1}, "mean_difference": -0.122, "mean_absolute_difference_as_percent_of_the_mean_size": 3.6, "mean_absolute_difference_in_changes_between_members_as_percent_of_their_mean_size": 4.4}, "B2GP-PLYP-D3(BJ) against ωB97M-V": {"on_each_member's_sign": {"agree": 4, "disagree": 0}, "on_each_pair's_order": {"agree": 5, "disagree": 0, "too_close_to_tell": 1}, "mean_difference": -0.005, "mean_absolute_difference_as_percent_of_the_mean_size": 0.3, "mean_absolute_difference_in_changes_between_members_as_percent_of_their_mean_size": 2.6}}}]}